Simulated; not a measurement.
{"formula": "YIr2", "space_group": "Fd-3m", "property": "pair of antisites", "of": {"defect": "Ir and Y on each other's sites", "charge": 0}, "method": {"name": "r²SCAN supercell, relaxed in a fixed cell", "program": "dft", "known_error": "It wasn't checked against measurement; in our tests larger cells changed it by up to 0.52 eV, and may change it by more where the two atoms aren't neighbours or leave their sites."}, "notes": ["Two nearby atoms of unlike elements, from among Ir and Y, were exchanged in a supercell of 48 atoms that repeats every 10.7 Å, and all atoms were relaxed in the fixed cell.", "The values leave out spin–orbit coupling."], "caution": "The crystal's structure or ground state is in some doubt; see the notes after the results.", "structure": {"origin_choice": 2, "cell": {"a": 7.539}, "sites": [["Y", "8a", 0.125, 0.125, 0.125], ["Ir", "16d", 0.5, 0.5, 0.5]], "relaxed_in": "r²SCAN", "starting_structure": "a measured one from the Crystallography Open Database"}, "values": {"energy_to_exchange_two_nearby_atoms_eV": 4.57}, "ground_state": {"method": "r²SCAN", "program": "dft", "energy_above_hull_meV_per_atom": 0, "magnetic_order": "none"}, "notes_on_the_results": {"notes": ["The pair is Ir–Y (3.13 Å), whose exchange takes 4.57 eV.", "The mean distance to the atoms that were nearest to each site goes from 2.67 to 2.90 Å with Y on Ir's site (6 Ir, which end at 2.65 to 3.13 Å) and from 3.16 to 3.16 Å with Ir on Y's site (5 Y and 11 Ir, which end at 2.72 to 3.98 Å). Those atoms are each site's nearest before the swap, and needn't be so afterwards. The only distance that shortens by 0.4 Å or more, to under 3.6 Å, is Ir–Y, from 3.26 to 2.72 Å. One Y atom moves by 0.9 Å.", "The final run's finer k-points raised the swap's energy by 0.18 eV, which is included. One Ir lies 6.0 Å away, about as far as the supercell reaches, yet its bond to one Y, which is 5.3 Å from the defect, goes from 3.13 to 3.24 Å. So the distortion may be that of the defect and its copies together, and a lone one's may differ. A learned potential (PET-OMat) gave DFT its first guess, and found no other low minimum by pushing the atoms around this pair, leaving aside any in which it goes back.", "The remaining notes are on the crystal's structure and ground state.", "Spin–orbit coupling takes the ground state's density of states at the Fermi level from 0.52 to 0.73 per eV per atom. So large a change may come from a sharp peak, and is then unreliable."]}, "run_times": {"this_property": ["The learned potential PET-OMat, relaxations of a supercell with an antisite pair (48 atoms, 1 defect position): 29 s on 16 vCPUs (AMD EPYC).", "r²SCAN relaxation in a fixed cell, 2 runs (48 atoms, 16 k-points): 33 s (4 steps) and 44 s (7 steps) on 16 vCPUs (AMD EPYC).", "r²SCAN single point, 3 runs (48 atoms): from 56 s (16 k-points, spin-polarised) to 2.7 min (6×6×6 k-mesh) on 16 vCPUs (AMD EPYC), summing to 4.8 min.", "r²SCAN single point, 2 runs (6 atoms): 4 s (128 k-points) and 11 s (12×12×12 k-mesh) on 4 vCPUs (AMD EPYC).", "Together these used 1.8 vCPU-hours.", "Its runs, timed or not, include those on the perfect crystal."]}}